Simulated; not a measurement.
{"formula": "Sc4MgPdGa2", "space_group": "R-3m", "property": "Bader charges", "method": {"name": "r²SCAN, with Bader's analysis of the density", "program": "our DFT code", "known_error": "In our tests on over 100 crystals, our DFT code's and VASP's mean charges of an element differed by 0.01 e in the median, and by about 0.3 e at most, in perchlorates, where our DFT code's match a calculation with all the electrons."}, "notes": ["Sites are numbered by element in the order of the structure's list, and are given only where an element's atoms differ by 0.05 e or more.", "A Bader charge is not an oxidation state: in a salt it's usually smaller, and in an alloy it also counts how the atoms share the space.", "Our own script averages the atoms' charges, and gives any maximum of the density on a bond between two like atoms of a non-metal or metalloid to those atoms.", "Electrons between the atoms, as in an electride, count as an atom's unless the density has a maximum there."], "values": {"mean_charges_e": {"Sc": 1.41, "Mg": 1.18, "Pd": -1.96, "Ga": -2.42}, "charges_of_unlike_sites_e": {"Sc1": 1.47, "Sc2": 1.34}, "mean_basin_volumes_Å3": {"Sc": 12.6, "Mg": 8.9, "Pd": 27.9, "Ga": 33.7}}, "structure": {"cell": {"a": 4.782, "c": 23.412}, "sites": [["Sc", "6c", 0, 0, 0.1311], ["Sc", "6c", 0, 0, 0.3833], ["Mg", "3a", 0, 0, 0], ["Pd", "3b", 0, 0, 0.5], ["Ga", "6c", 0, 0, 0.2576]], "relaxed_in": "r²SCAN", "starting_structure": "a calculated one from the Alexandria database"}, "ground_state": {"method": "r²SCAN", "program": "our DFT code", "energy_above_hull_meV_per_atom": 33, "magnetic_order": "none"}, "run_times": {"this_property": ["Our DFT code, r²SCAN single point with Bader charges (8 atoms, 784 k-points): 22 s on 4 vCPUs (AMD EPYC)."]}}